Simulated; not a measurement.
{"material": "amorphous Nb₃₅Ti₇Te₅₈ oxide", "nominal_atomic_percent": {"Nb": 11.02, "O": 68.5, "Te": 18.27, "Ti": 2.2}, "how_its_cells_were_made": "The learned potential PET-MAD-S 1.6 cooled 6 melts of about 100 atoms (starting temperature 3100 to 3800 K) at 69 to 83 K/ps, with its pressure corrected to DFT's, to 45% of their starting temperature, and then to 300 K in a few ps. VASP, in r²SCAN+rVV10 without spin, then relaxed each glass's atoms and volume at 0 K. Springs kept the hot anions from pairing. So fast a quench leaves more disorder than a real glass has, and the composition may really crystallise or unmix.", "cell": "Number 2 of 6. One cell's values scatter about the glass's.", "atoms_in_the_cell": {"Nb": 10, "O": 67, "Te": 19, "Ti": 2}, "structure": {"method": "A learned potential's quench, last relaxed in r²SCAN+rVV10 by our DFT code.", "cubic_cell_side_angstrom": 11.341, "positions_angstrom": {"Nb": [[2.01, 7.01, 1.01], [9.34, 2.09, 10.87], [5.01, 3.08, 8.62], [0.67, 9.2, 3.58], [10.14, 0.2, 4.78], [5.26, 3.49, 4.05], [5.45, 8.27, 9.07], [7.2, 0.0, 8.87], [8.74, 8.27, 10.33], [2.77, 5.51, 4.4]], "O": [[0.47, 5.71, 1.14], [5.34, 4.21, 7.31], [8.48, 8.03, 2.87], [5.6, 10.23, 7.88], [6.2, 7.24, 7.62], [10.54, 10.5, 2.74], [0.71, 8.32, 1.99], [1.43, 2.16, 4.37], [2.86, 0.58, 5.51], [11.27, 7.78, 4.75], [9.52, 0.81, 0.97], [2.02, 8.38, 10.9], [6.4, 4.52, 9.62], [6.44, 1.64, 8.38], [6.56, 7.31, 10.53], [5.46, 3.5, 2.19], [10.29, 1.44, 6.17], [3.51, 8.11, 8.13], [6.65, 6.51, 1.79], [10.22, 3.46, 0.68], [3.51, 4.11, 9.44], [6.29, 11.32, 10.63], [8.23, 10.94, 7.25], [0.35, 10.56, 0.14], [9.84, 3.76, 4.84], [10.19, 9.21, 9.84], [10.55, 1.58, 3.39], [3.18, 1.65, 1.83], [4.45, 9.4, 10.26], [2.74, 3.99, 2.94], [0.92, 7.32, 7.38], [7.93, 5.19, 0.12], [4.27, 9.23, 5.85], [4.86, 2.28, 10.69], [4.65, 1.76, 4.09], [4.67, 5.36, 4.18], [9.22, 3.52, 9.48], [7.5, 2.35, 0.11], [0.27, 10.55, 5.17], [3.81, 1.94, 7.65], [8.17, 6.96, 5.53], [2.25, 6.59, 3.08], [8.12, 9.49, 0.45], [1.52, 3.27, 0.48], [9.93, 8.67, 7.03], [1.97, 10.65, 9.44], [1.76, 6.01, 10.34], [2.41, 8.97, 4.14], [5.97, 9.29, 2.03], [1.63, 11.0, 2.8], [9.04, 9.89, 4.83], [6.98, 3.62, 4.83], [7.3, 9.21, 9.25], [3.48, 3.63, 5.49], [3.47, 5.98, 1.0], [1.01, 4.73, 4.97], [8.78, 0.6, 9.66], [6.53, 10.08, 5.09], [2.98, 6.86, 5.79], [11.15, 1.51, 10.25], [7.95, 4.99, 7.38], [8.95, 6.66, 9.29], [3.41, 8.65, 1.57], [4.47, 6.6, 9.76], [4.26, 10.69, 3.4], [9.43, 7.24, 0.51], [8.2, 1.19, 4.67]], "Te": [[7.81, 9.71, 2.27], [2.87, 10.03, 11.11], [5.96, 1.35, 0.52], [2.96, 5.86, 8.89], [5.15, 10.87, 6.08], [2.4, 2.27, 6.28], [0.13, 3.46, 3.75], [6.76, 5.95, 6.26], [0.25, 4.45, 11.09], [0.02, 10.98, 9.61], [3.36, 3.5, 1.24], [4.37, 8.81, 3.18], [11.33, 0.57, 1.66], [8.09, 9.24, 6.32], [8.57, 2.61, 5.8], [8.54, 6.3, 1.86], [2.5, 8.54, 6.57], [10.67, 7.05, 6.4], [6.02, 5.63, 0.04]], "Ti": [[3.02, 0.74, 3.49], [8.18, 4.96, 9.26]]}}, "density": {"method": "The volume that VASP's r²SCAN+rVV10 gave after the learned potential's quench.", "known_error": "It was 4% from the measured density (root mean square) in 45 oxide glasses and dense films.", "g_per_cm3": 5.15}, "thermal_conductivity": {"method": "Calculated by the harmonic theory of Allen and Feldman, in r²SCAN+rVV10 without spin, by our plane-wave PAW DFT code. That relaxed the cell's atoms again at its volume, to 0.003 eV/Å, and found its force constants by perturbation theory, at 500 eV and Γ. They were interpolated to 4×4×4 wavevectors, with the long-ranged forces of the Born charges. A mode's diffusivity sums its couplings to the others by the heat flux, and we gave that sum's delta function a Gaussian's standard deviation of 1 meV, which is four spacings of the lower half of the modes. The modes have Bose–Einstein statistics, and the structure is frozen at every temperature. Anharmonicity, the long free paths of sound waves, any electrons' heat and a film's interfaces are left out.", "known_error": "It usually reads low, and it failed its check on films. For about 55 bulk oxide glasses at room temperature, it gave a median 0.8 of the measured value, and 0.65 to 1.1 for eight in ten. About a quarter of those were measured as diffusivities, which we multiplied by our own heat capacities. For 19 oxide and nitride films the median was 0.8 too, but that range was 0.5 to 1.6, and it predicted the changes between one laboratory's films no better than assuming none. In–Zn and In–Ga–Zn oxides read 0.45 to 0.75, and no oxide of Hf or Zr could be checked. Other temperatures are nearly unchecked, and the cold values can be much lower still, as Si₃N₄'s was at 100 K.", "at_300_k_w_per_m_k": 0.585, "along_x_y_and_z_at_300_k_w_per_m_k": [0.603, 0.66, 0.491], "by_temperature_w_per_m_k": {"100 K": 0.305, "150 K": 0.412, "200 K": 0.488, "250 K": 0.544, "300 K": 0.585, "400 K": 0.637, "500 K": 0.667, "600 K": 0.685}}, "dielectric_response": {"method": "Perturbation theory in r²SCAN+rVV10 by our DFT code, on a shifted 2×2×2 mesh, with the ions' part from the harmonic modes at Γ. One soft mode can dominate that part in a cell.", "known_error": "These weren't themselves checked against measurements. In 356 oxide cells both constants were a median 2% above those of a method in VASP, whose static constant erred by about 25% against measured oxides. That one was 1.6 to 1.8 times too high for five of nine films with much La or Zr, and only 0.4 to 0.6 of the four highest measured constants, those of Nb₂O₅, SrTa₂O₆, LaLuO₃ and a bismuth borate.", "electronic_dielectric_constant": 4.64, "static_dielectric_constant": 23.6, "mean_born_charges_e": {"Nb": 6.2, "O": -2.34, "Te": 4.45, "Ti": 4.98}}, "run_times": ["r²SCAN+rVV10 relaxation, perturbation theory with a field and Allen–Feldman sums in our DFT code (98 atoms): 742 s on 16 vCPUs (Intel Xeon)."]}